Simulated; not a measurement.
{"formula": "InNbO4", "space_group": "Cmmm", "property": "orbital make-up of the electronic states", "method": {"name": "r²SCAN, with Löwdin's projections of the states", "program": "our DFT code", "known_error": "In our tests on 61 crystals, our DFT code and VASP agreed within 0.05 eV on a centre and 1 point on a share nine times in ten, but another choice of orbitals often changes a share by 10 to 60% of itself, and typically moves a centre by 0.1 eV, or by 0.3 for an early metal's d and 0.7 for a metal's p."}, "notes": ["Our DFT code projects the states on free atoms' orbitals, made orthogonal by Löwdin's method, and our own script averages over energy, so counts and shares are approximate.", "A shell's centre is the mean energy of the middle 80% of its filled states, over all its element's atoms, and its marks are the means around their 10% and 90% points. Its count includes its share of the bonds, so a formally empty shell has one too.", "What a shell has below the lowest energy that is counted, as in the 2s bands of N, O and F, is left out, so its count can be short.", "Energies are from the valence-band top, and states are counted down to −12 eV, or −17 for In 5s. A shell may have gaps between its marks, so its centre is a mean and needn't be a level. Weight in a distant band can pull a mark far out, and the centre too.", "The shares of the highest filled and the lowest empty state are means over any states that are degenerate with them. Those within 0.3 eV can differ, since a flatter band nearby can outweigh that state.", "The rest of the states lies in shells that aren't named, such as most elements' outer s, or in no orbital, as between the atoms. Most metals' empty p shells aren't projected on, so their neighbours' counts and shares take in part of that weight.", "These states are calculated without spin–orbit coupling, which would split In 5p.", "The remaining notes are on the crystal's structure and ground state.", "The gap in r²SCAN is typically 20 to 30% too narrow, by our tests."], "caution": "The crystal's structure or ground state is in some doubt; see the notes after the results.", "structure": {"cell": {"a": 6.753, "b": 6.974, "c": 3.148}, "sites": [["In", "2a", 0, 0, 0], ["Nb", "2c", 0.5, 0, 0.5], ["O", "4h", 0.2106, 0, 0.5], ["O", "4i", 0, 0.3182, 0]], "relaxed_in": "r²SCAN", "starting_structure": "a calculated one from the Alexandria database"}, "values": {"filled_shells": {"In 5s": {"electrons_per_atom": 0.5, "centre_eV": -5.03, "lower_mark_eV": -6.0, "upper_mark_eV": -2.5}, "In 5p": {"electrons_per_atom": 0.7, "centre_eV": -3.49, "lower_mark_eV": -5.3, "upper_mark_eV": -1.5}, "Nb 4d": {"electrons_per_atom": 2.4, "centre_eV": -3.81, "lower_mark_eV": -5.4, "upper_mark_eV": -2.0}, "O 2p": {"electrons_per_atom": 4.9, "centre_eV": -2.38, "lower_mark_eV": -4.9, "upper_mark_eV": -0.7}}, "shares_within_0.3_eV_of_the_valence_band_top_percent": {"O 2p": 99, "the rest": 1}, "shares_within_0.3_eV_of_the_conduction_band_bottom_percent": {"Nb 4d": 70, "O 2p": 14, "In 5s": 10, "In 5p": 1, "the rest": 6}, "shares_of_the_highest_filled_state_percent": {"O 2p": 100}, "shares_of_the_lowest_empty_state_percent": {"Nb 4d": 70, "In 5s": 15, "O 2p": 9, "the rest": 6}}, "ground_state": {"method": "r²SCAN", "program": "our DFT code", "energy_above_hull_meV_per_atom": 55, "magnetic_order": "none"}, "notes_on_the_results": {"notes": ["The remaining notes are on the crystal's structure and ground state.", "The crystal lies 55 meV per atom above another structure of this formula, a measured one (COD 1524100) in space group P2/c."]}, "run_times": {"this_property": ["Our DFT code, r²SCAN single point with density of states (6 atoms, 200 k-points, 2,592-point k-mesh for the density of states): 18 s on 4 vCPUs (AMD EPYC)."]}}